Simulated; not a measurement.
{"formula": "Pr2Zn6Ge3", "space_group": "P-62m", "property": "electric field gradients and quadrupole couplings", "method": {"name": "r²SCAN", "program": "our DFT code", "known_error": "In our tests on 74 crystals, 83 quadrupole couplings of various elements lay typically 10% from the measured ones, and within 25% four times in five, though small ones can be far off."}, "notes": ["The gradients are for atoms at rest. Vzz is the tensor's principal value of largest size. A coupling is the size of eQVzz/h, for the isotope's tabulated quadrupole moment Q (Stone, IAEA, INDC(NDS)-0833, 2021). A site's number counts its element's sites in the structure's order.", "In our tests on five metals of lanthanides with 4f in the core, each relaxed in both codes, our DFT code's and VASP's gradients at atoms other than the lanthanide and Pt differed by up to a quarter, and small ones and their asymmetries by more.", "Any hyperfine field from the 4f moments of Pr is left out.", "The remaining notes are on the crystal's structure and ground state.", "Pr is calculated as trivalent, with its 4f electrons held in the core, so their moment and levels are left out. Its PAW file is pslibrary's, regenerated with an added f projector that was set by agreement with VASP."], "caution": "Some of these results are doubtful; see the notes after them.", "values": {"sites": {"Pr": {"Vzz_1e21_V_per_m2": null}, "Zn1": {"Vzz_1e21_V_per_m2": -3.21, "asymmetry": 0.01, "Vzz_axis": "at right angles to c", "isotope": "67Zn", "quadrupole_coupling_size_MHz": 9.47, "highest_NQR_line_MHz": 2.84}, "Zn2": {"Vzz_1e21_V_per_m2": -2.51, "asymmetry": 0.18, "Vzz_axis": "at right angles to c", "isotope": "67Zn", "quadrupole_coupling_size_MHz": 7.41, "highest_NQR_line_MHz": 2.21}, "Ge": {"Vzz_1e21_V_per_m2": 3.46, "asymmetry": 0.28, "isotope": "73Ge", "quadrupole_coupling_size_MHz": 16.4, "highest_NQR_line_MHz": 2.71}}}, "structure": {"cell": {"a": 7.621, "c": 4.105}, "sites": [["Pr", "2c", "1/3", "2/3", 0], ["Zn", "3f", 0.1878, 0, 0], ["Zn", "3g", 0.7102, 0, 0.5], ["Ge", "3g", 0.3784, 0, 0.5]], "relaxed_in": "r²SCAN", "starting_structure": "a measured one from the Crystallography Open Database"}, "ground_state": {"method": "r²SCAN", "program": "our DFT code", "energy_above_hull_meV_per_atom": 0, "magnetic_order_without_4f_moments": "none"}, "notes_on_the_results": {"notes": ["In 10²¹ V/m², Vzz comes out as −3.85 (asymmetry 0.00) at Pr. That isn't given as a value, since the 4f electrons are frozen as a round shell, which leaves out their own gradient.", "At Ge, a coarser mesh of k-points may change the gradient by up to a quarter, or by 0.04 × 10²¹ V/m² where it is small."]}, "run_times": {"this_property": ["Our DFT code, r²SCAN single point with electric field gradients (11 atoms, 1,296 k-points): 29 s on 16 vCPUs (AMD EPYC).", "Our DFT code, r²SCAN single point with electric field gradients (11 atoms, 588 k-points): 27 s on 4 vCPUs (AMD EPYC).", "Together these used 9.5 vCPU-minutes."]}}